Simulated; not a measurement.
{"formula": "SrGe2P2", "space_group": "P4_2mc", "property": "point defect", "of": {"defect": "N on P's site"}, "method": {"name": "HSE06 supercell at one k-point, with the atoms held where r²SCAN left them after a search in PBEsol, and corrected for its size", "program": "VASP 6.6.1, with our DFT code for the band gap and the permittivities, and pydefect 0.10.1 for the correction"}, "notes": ["Charges from +2 to −2 were calculated, in a supercell of 60 atoms whose images lie 10.7 Å apart. There, at one mean-value k-point, away from Γ, VASP relaxed 18 defect structures with PBEsol, and then, with r²SCAN, the best at each charge that the defect held. A relaxation stops, often at its first step in the second functional, once it is predicted to gain under 4 meV more in the first or 8 meV in the second, and that gain is counted. One that runs out of steps may have up to 50 meV left. The size correction (after Kumagai and Oba) uses a static permittivity of 17 to 21 by axis.", "VASP then ran HSE06 on one of the defect's structures and on the perfect cell, with the atoms held. Those are the states that were stable in r²SCAN or might become so, and the hybrid hasn't tested any other charge. The valence-band top is the perfect cell's highest level, moved by r²SCAN's step from its k-point to the true top, and the gap of 1.1 eV is HSE06's by our DFT code.", "An electron that might trap itself beside it wasn't sought. Only the nearest neighbours are listed, so longer bonds may be left out."], "structure": {"cell": {"a": 7.532, "c": 8.321}, "sites": [["Sr", "2a", 0, 0, 0], ["Sr", "2c", 0, 0.5, 0.0297], ["Ge", "4e", 0.1655, 0.5, 0.6195], ["Ge", "4e", 0.3301, 0.5, 0.3674], ["P", "8f", 0.2302, 0.2433, 0.7603]], "relaxed_in": "r²SCAN", "starting_structure": "a guess, made by putting other elements into another crystal's structure, and relaxing or resizing it with learned potentials"}, "values": {"host_band_gap_eV": 1.12, "stable_charges": [0], "transition_levels": []}, "ground_state": {"method": "r²SCAN", "program": "our DFT code", "energy_above_hull_meV_per_atom": 21, "magnetic_order": "none"}, "notes_on_the_results": {"notes": ["The defect is neutral at every Fermi level, with no level found in the gap. No positive state was found to be stable in the gap. No negative state was found to be stable in the gap.", "Counting from the valence-band top, the study from r²SCAN's energies, in the same gap, has no level in the gap.", "At a charge of 0, it has 2 Ge at 1.90 Å, where P had 2 Ge at 2.31 Å, and lies 0.6 Å off the site.", "The remaining notes are on the crystal's structure and ground state.", "At its size, the gap in r²SCAN is typically 20 to 40% too narrow, by our tests, and can be under half the real one."], "on_the_method": {"known_error": "This sort of defect wasn't checked systematically, but donors' levels deeper than 0.1 eV were 0.3 eV from measured ones on average, and anion vacancies' 0.5 eV."}}, "run_times": {"this_property": ["Our DFT code, r²SCAN single point (20 atoms, 3×3×3 k-mesh): 15 s on 4 vCPUs (AMD EPYC).", "Our DFT code, HSE06 single point with band energies (20 atoms, 32 k-points, bands at 2 k-points): 2.7 min on 16 vCPUs (AMD EPYC).", "Our DFT code, r²SCAN single point with band energies (20 atoms, 54 k-points, bands at 4 k-points): 21 s on 4 vCPUs (AMD EPYC).", "Our DFT code, r²SCAN DFPT Γ-point phonons, permittivity and Born charges with their ground state (20 atoms, 48 k-points, 6×6×6 k-mesh for the density and further k-points of its own for the field's response): 3.0 min on 16 vCPUs (Intel Xeon).", "pydefect, finite-size charge corrections, 16 runs: 2 to 3 s each on 4 vCPUs, summing to 46 s.", "Its runs, timed or not, include those on the perfect crystal, and the semilocal search for the defect's structures."]}}